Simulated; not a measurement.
{"formula": "UNpN2", "space_group": "R-3m", "property": "band gap", "method": {"name": "HSE06, without phonons or spin–orbit coupling", "program": "dft", "known_error": "In our tests HSE06 left no gap in two magnets that are measured to have one of about 1 eV or more."}, "notes": ["The calculation keeps the crystal's symmetry, so it could miss a gap that needs orbitals or charges to order, or atoms to pair.", "The remaining notes are on the crystal's structure and ground state.", "A partly filled 5f shell has several states in r²SCAN, and a calculation can end in one that is up to 0.1 eV per atom above the lowest, with another gap and another ranking of the magnetic orders. In our tests, r²SCAN's volumes for metals with moments on uranium, plutonium or americium ran from 6% too small to 15% too large. In our tests against measurement, r²SCAN bound U₂N₃ too strongly, by 0.12 to 0.15 eV per atom, though it had UN's formation energy right.", "The ground state's moments on uranium and neptunium are the spins alone, without the orbital moments that spin–orbit coupling brings. The real moments on uranium and neptunium, and their order, may be quite different, and in many such metals they vanish.", "DFT can miss strong correlation in the 5f bands of uranium and neptunium, so the real states at the Fermi level may be quite different.", "r²SCAN can give a metal moments that are too large, or that the real one lacks, and can choose the wrong order."], "caution": "Some of these results are doubtful; see the notes after them.", "values": {"band_gap_eV": 0.0}, "structure": {"cell": {"a": 3.48, "c": 16.873}, "sites": [["U", "3a", 0, 0, 0], ["Np", "3b", 0, 0, 0.5], ["N", "6c", 0, 0, 0.2542]], "relaxed_in": "r²SCAN", "starting_structure": "a calculated one from the Open Quantum Materials Database"}, "ground_state": {"method": "r²SCAN", "program": "dft", "energy_above_hull_meV_per_atom": 0, "band_gap_eV": 0.0, "band_gap_with_spin_orbit_eV": 0.0, "magnetic_order": "antiferromagnetic"}, "notes_on_the_results": {"notes": ["HSE06's state is the lower of two that were found with the d or f orbitals filled differently, by 11 meV per atom.", "The remaining notes are on the crystal's structure and ground state.", "In its magnetic order, a distortion strains the crystal by up to 1.1%, which is averaged out in the structure that is given.", "Spin–orbit coupling takes the ground state's density of states at the Fermi level from 0.53 to 0.82 per eV per atom. So large a change may come from a sharp peak, and is then unreliable."]}, "run_times": {"this_property": ["HSE06 single point with band energies, 2 runs (8 atoms, 128 k-points, bands at 7 k-points, spin-polarised): 8.7 to 15 min each on 16 vCPUs (Intel Xeon).", "PBEsol+U single point, 3 runs (8 atoms, 30 k-points, spin-polarised): 14 s to 2.1 min each on 4 vCPUs (Intel Xeon), summing to 2.7 min.", "PBEsol+U search for the lowest filling of the orbitals (8 atoms, 30 k-points, spin-polarised, light settings): 2.8 min on 4 vCPUs (Intel Xeon).", "HSE06 single point with band energies, with its SCF unconverged, 2 runs (8 atoms, 128 k-points, bands at 7 k-points, spin-polarised): 2.5 to 2.9 min each on 16 vCPUs (Intel Xeon).", "Together these used 8.1 vCPU-hours."]}}